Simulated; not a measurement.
{"property": "XPS core-level shifts at a defect", "host": "monoclinic HfO₂", "formula": "HfO2", "space_group": "P2_1/c", "defect": "vanadium (V, which isn't a vacancy) on a site of Hf", "symbol": "V_Hf(+1)", "charge": 1, "series": ["Core-level shifts of the host's atoms around a guest on a site of Hf in monoclinic HfO₂"], "method": "Every value is calculated by DFT, and not measured, in the plane-wave PAW program VASP 6.6.1. The cell has 144 sites, on a lattice from r²SCAN in our DFT code, with one mean-value k-point, a cutoff of 410 eV and the PAW files Hf_sv_GW, O and V_sv. The start is the lowest state of this charge in an earlier search of many sites, shapes and spins, in r²SCAN and HSE06. Its relaxation is in the meta-GGA r²SCAN, as a closed shell. That state's bonds, charges and core levels are used to choose at most three atoms, within 5.5 Å of the defect. On that structure, r²SCAN, the screened hybrid HSE06 and the GGA PBEsol give each one's binding energy as the difference of two total energies (ΔSCF), without and with a whole core hole. Its electron leaves the cell, the valence electrons relax, and the atoms and the other core electrons are held. The hole has no spin, and there is no spin–orbit coupling. Such an energy holds a constant of the PAW file, so only its shift is given, from a reference in the same supercell. Our own code aligns each cell with the perfect one by its far atoms' core levels, and takes out the potential of a charged defect's images, as Kumagai and Oba's point charges (Phys. Rev. B 89, 195205) in the crystal's calculated static permittivity. Bader charges are from critic2, with the smooth valence density summed in the whole density's basins, so they can differ from all-electron ones. The warm-ups start from neutral atoms' density, which in a charged cell draws a harmless warning from VASP's mixer (BRMIX).", "definitions": "A positive shift is to a higher binding energy. It's that between two peaks of one sample, with one Fermi level, in the limit of few defects. A defect that moves the Fermi level also moves all the peaks together, which isn't counted. A charged defect's own potential is counted, with no screening by free carriers or by a nearby defect of the other sign. The initial-state part is from the Kohn–Sham core level in the ground state, and the screening part is the rest, which is negative where the electrons screen the hole better than at the reference. The final state is the one that an SCF with a closed shell reached, and there are no satellites, widths or intensities. Few atoms lie beside a dilute defect, so a shift doesn't show that its peak could be seen. A small v is a vacancy.", "lab_check": "This method missed its lab check, whose mark was a mean miss of 25%. On 36 shifts of a host's atom with one or two known bonds changed, r²SCAN's mean miss was 0.63 eV, or 56% of the measured shifts' mean size (59% in HSE06 and 52% in PBEsol). Of the 34 that were measured at 0.3 eV or more, it gave 33 the right sign and 1 almost no shift, but it gave the smaller shift of Si–H in silicon the wrong sign. All are lines of O, C, Si, Ge or As, so no metal's line was checked, and none was measured at a lone defect in a bulk crystal. They are of the same bond at a surface, at an interface or in a film, where its strain, screening and charge differ. Our shift was too large in 13 of the 14 where our defect was charged (mostly O–H), and too small in 15 of the 22 where it was neutral. On 6 shifts between two forms of a guest, mostly in heavily doped or implanted samples, r²SCAN's mean miss was 2.55 eV (89%), with every sign right. Most of that miss is from two shifts in SiO₂ between forms of opposite charge, which it made about 2.5 times too large.", "known_error": "In our tests in r²SCAN, a cell about twice as large moved 35 shifts at 16 charged defects by a mean 0.02 eV (1.5% of their mean size) and at most 0.08, and 12 shifts at 6 neutral ones by a mean 0.04 eV (6%) and at most 0.15, at a deep defect in silicon. A cutoff of 600 eV with harder PAW files for the light elements moved 20 shifts by a mean 0.01 eV (0.7%). Like atoms' core levels in the perfect cells differ by up to 0.04 eV, and mostly by under 0.01, so a shift of under 0.1 eV means little. Searching 47 defects again, with three times the random moves, found a state that was over 0.1 eV lower at 5 of their 154 stable charges (3%), all in oxides.", "notes": ["V's own line isn't given, as this defect is the reference for V's other forms in this crystal.", "In our tests on a few gas molecules, this PAW file for Hf, with its frozen core, made Hf 4f shifts from the HfO₂ molecule's line about 0.3 eV (19%) larger than all-electron ΔSCF's in PySCF."], "lines": [{"line": "O 1s", "atom": "O2", "which": "the O whose bonds the defect changes most, or one of several such, which is on or near a site of its own, 1.8 Å from the nearest part of the defect", "neighbours_in_r²SCAN": "1 V at 1.76 Å and 2 Hf at 2.23 to 2.27 Å", "Bader_charge_in_r²SCAN_e": -1.08, "against": "the line of O on the same kind of site in the perfect crystal", "shift_eV": {"r²SCAN": 0.89, "HSE06": 1.01, "PBEsol": 0.82}, "shift_from_the_mean_line_of_all_its_sites_eV": {"r²SCAN": 0.65, "HSE06": 0.75, "PBEsol": 0.58}, "agreement_between_methods": "The three methods agree on the sign. They span 0.19 eV, or 21% of their mean size.", "parts_in_r²SCAN_eV": {"initial_state": 1.63, "screening": -0.74}, "alignment_and_images_included_in_r²SCAN_eV": 0.12, "reference_sites_in_r²SCAN": [{"share": 0.5, "neighbours": "4 Hf at 2.14 to 2.25 Å", "Bader_charge_e": -1.35, "shift_from_the_mean_eV": 0.24}, {"is_this_atom's": true, "share": 0.5, "neighbours": "3 Hf at 2.04 to 2.14 Å", "Bader_charge_e": -1.29, "shift_from_the_mean_eV": -0.24}]}, {"line": "Hf 4f", "atom": "Hf18", "which": "of the Hf at and around the defect, the one with the largest initial-state shift, which is on or near a site of its own, 3.9 Å from the nearest part of the defect", "neighbours_in_r²SCAN": "7 O at 2.03 to 2.20 Å", "Bader_charge_in_r²SCAN_e": 2.66, "against": "the line of Hf in the perfect crystal", "shift_eV": {"r²SCAN": 0.38, "HSE06": 0.4, "PBEsol": 0.36}, "agreement_between_methods": "The three methods agree on the sign. They span 0.04 eV, or 11% of their mean size.", "parts_in_r²SCAN_eV": {"initial_state": 0.42, "screening": -0.04}, "alignment_and_images_included_in_r²SCAN_eV": 0.11, "reference_sites_in_r²SCAN": [{"neighbours": "7 O at 2.04 to 2.25 Å", "Bader_charge_e": 2.65}]}], "structure_in_r²SCAN": {"shape": "One V lies on a 7-fold site of Hf, with 7 O at 1.76 to 2.37 Å.", "largest_force_eV_per_Å": 0.03, "triplet_above_the_closed_shell_at_this_structure_and_k_point_eV": 1.98, "nearest_and_most_shifted_atoms": {"columns": "atom, x, y and z (Å from the defect's middle), Bader charge (e), and initial-state shift (eV; Hf 4f and O 1s) from its own site in the perfect crystal, or for one of the defect's own atoms from its reference", "rows": ["V1 0.000 0.000 0.000 +2.30 –", "O2 0.962 -1.313 -0.663 -1.08 +1.63", "O3 1.430 1.068 0.241 -1.10 +1.24", "O4 0.578 -0.550 1.809 -1.18 +0.73", "O5 -0.718 1.336 -1.272 -1.24 +0.57", "O6 -1.568 -0.983 0.867 -1.26 +0.46", "O7 -1.278 -1.060 -1.687 -1.29 +0.09", "O8 -1.210 1.624 1.228 -1.31 -0.05", "Hf9 2.329 0.475 2.194 +2.65 +0.30", "Hf10 -0.557 -2.107 2.582 +2.66 +0.23", "Hf11 0.261 -2.119 -2.662 +2.65 +0.21", "Hf12 -2.330 -2.521 -0.457 +2.66 +0.12", "Hf13 -2.308 2.598 -0.395 +2.65 +0.10", "Hf14 -2.752 0.496 2.159 +2.65 +0.09", "Hf15 -1.907 0.444 -3.027 +2.65 +0.11", "O16 2.024 1.968 -2.318 -1.29 +0.21", "Hf17 2.801 -2.557 -0.425 +2.65 +0.40", "Hf18 2.772 2.657 -0.466 +2.66 +0.42", "O19 3.804 1.593 1.165 -1.35 +0.40"]}, "primitive_cell_Å": ["5.1136 0.0000 -0.0068", "0.0000 5.1816 0.0000", "-0.8647 0.0000 5.2237"], "supercell_matrix": [[-1, 2, -1], [1, 2, 1], [2, -1, -1]], "nearest_image_Å": 12.4}, "run_times": ["r²SCAN relaxation in VASP, with core levels and a triplet's single point (144 atoms): 6,184 s on 16 vCPUs (Intel Xeon).", "r²SCAN relaxation of the perfect cell in VASP, with core levels and Bader charges (144 atoms): 341 s on 16 vCPUs (AMD EPYC).", "r²SCAN single point in VASP, and its Bader charges in critic2, 2 runs (144 atoms): 274 to 697 s each on 16 vCPUs (AMD EPYC).", "r²SCAN single points without a core hole and with each, in VASP, from a semilocal warm-up, 3 runs (144 atoms): 580 to 1,167 s each on 16 vCPUs (AMD EPYC, Intel Xeon).", "HSE06 single point without a core hole, in VASP, from a semilocal warm-up, 2 runs (144 atoms): 1,096 to 1,556 s each on 16 vCPUs (AMD EPYC, Intel Xeon).", "HSE06 single point with a core hole, in VASP, from a semilocal warm-up, 5 runs (144 atoms): 1,254 to 11,698 s each on 16 vCPUs (AMD EPYC, Intel Xeon).", "PBEsol single points without a core hole and with each, in VASP, from a semilocal warm-up, 3 runs (144 atoms): 370 to 942 s each on 16 vCPUs (AMD EPYC).", "PBEsol single point without a core hole, in VASP, from a semilocal warm-up (144 atoms): 222 s on 16 vCPUs (AMD EPYC)."]}